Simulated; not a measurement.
{"formula": "C16H13FO3S", "space_group": "P-1", "property": "electric field gradients and quadrupole couplings", "method": {"name": "r²SCAN+rVV10", "program": "dft", "known_error": "In our tests on 74 crystals, 83 quadrupole couplings of various elements lay typically 10% from the measured ones, and within 25% four times in five, though small ones can be far off."}, "notes": ["The gradients are for atoms at rest. Vzz is the tensor's principal value of largest size. A coupling is the size of eQVzz/h, for the isotope's tabulated quadrupole moment Q (Stone, IAEA, INDC(NDS)-0833, 2021). A site's number counts its element's sites in the structure's order.", "Our tests had no ²H. Where water or a CH₃, NH₃ or NH₄ group turns, a measured coupling is an average, and can be far smaller.", "The remaining notes are on the crystal's structure and ground state.", "In a crystal of molecules, the gap in r²SCAN+rVV10 was typically 35 to 45% narrower than by G₀W₀ in our tests."], "caution": "Some of these results are doubtful; see the notes after them.", "structure": {"cell": {"a": 7.223, "b": 9.34, "c": 10.127, "alpha": 85.48, "beta": 76.45, "gamma": 82.39}, "sites": [["C", "2i", 0.0209, 0.0484, 0.3159], ["C", "2i", 0.0313, 0.1504, 0.8583], ["C", "2i", 0.1367, 0.9153, 0.1099], ["C", "2i", 0.1465, 0.0182, 0.6516], ["C", "2i", 0.1605, 0.0149, 0.199], ["C", "2i", 0.1692, 0.1175, 0.7403], ["C", "2i", 0.1913, 0.6268, 0.3766], ["C", "2i", 0.2208, 0.5362, 0.8465], ["C", "2i", 0.2266, 0.5511, 0.4925], ["C", "2i", 0.2266, 0.5481, 0.2607], ["C", "2i", 0.2488, 0.498, 0.7043], ["C", "2i", 0.2867, 0.8794, -0.016], ["C", "2i", 0.2967, 0.4041, 0.498], ["C", "2i", 0.3114, 0.3729, 0.6369], ["C", "2i", 0.2939, 0.4017, 0.2664], ["C", "2i", 0.3329, 0.3252, 0.3812], ["H", "2i", 0.0415, 0.1278, 0.382], ["H", "2i", 0.058, 0.2242, 0.9275], ["H", "2i", 0.071, 0.5798, 0.8849], ["H", "2i", 0.1419, 0.7414, 0.3752], ["H", "2i", 0.2052, 0.5996, 0.165], ["H", "2i", 0.2213, 0.8585, 0.9016], ["H", "2i", 0.2582, 0.9913, 0.5622], ["H", "2i", 0.2598, 0.4423, 0.9092], ["H", "2i", 0.29, 0.0677, 0.175], ["H", "2i", 0.3092, 0.6206, 0.8526], ["H", "2i", 0.374, 0.9677, 0.9503], ["H", "2i", 0.383, 0.7839, 0.0038], ["H", "2i", 0.3896, 0.2118, 0.3794], ["O", "2i", 0.1991, 0.6071, 0.6176], ["O", "2i", 0.4243, 0.2227, 0.8353], ["O", "2i", 0.4792, 0.8727, 0.3977], ["S", "2i", 0.3797, 0.2036, 0.7065], ["F", "2i", 0.3253, 0.3308, 0.1499]], "relaxed_in": "r²SCAN+rVV10", "starting_structure": "a measured one from the Crystallography Open Database"}, "values": {"sites": {"C1": {"Vzz_1e21_V_per_m2": 3.12, "asymmetry": 0.09}, "C2": {"Vzz_1e21_V_per_m2": 2.52, "asymmetry": 0.19}, "C3": {"Vzz_1e21_V_per_m2": 3.21, "asymmetry": 0.17}, "C4": {"Vzz_1e21_V_per_m2": 3.11, "asymmetry": 0.28}, "C5": {"Vzz_1e21_V_per_m2": 3.22, "asymmetry": 0.08}, "C6": {"Vzz_1e21_V_per_m2": -2.19, "asymmetry": 0.19}, "C7": {"Vzz_1e21_V_per_m2": 2.51, "asymmetry": 0.19}, "C8": {"Vzz_1e21_V_per_m2": 1.23, "asymmetry": 0.65}, "C9": {"Vzz_1e21_V_per_m2": -3.28, "asymmetry": 0.89}, "C10": {"Vzz_1e21_V_per_m2": 1.9, "asymmetry": 0.2}, "C11": {"Vzz_1e21_V_per_m2": -3.63, "asymmetry": 0.26}, "C12": {"Vzz_1e21_V_per_m2": 0.91, "asymmetry": 0.16}, "C13": {"Vzz_1e21_V_per_m2": 1.92, "asymmetry": 0.56}, "C14": {"Vzz_1e21_V_per_m2": 1.1, "asymmetry": 0.22}, "C15": {"Vzz_1e21_V_per_m2": 4.21, "asymmetry": 0.99}, "C16": {"Vzz_1e21_V_per_m2": 1.73, "asymmetry": 0.24}, "H1": {"Vzz_1e21_V_per_m2": 2.88, "asymmetry": 0.06, "isotope": "2H", "quadrupole_coupling_size_MHz": 0.199, "highest_NQR_line_MHz": 0.153}, "H2": {"Vzz_1e21_V_per_m2": 2.86, "asymmetry": 0.07, "isotope": "2H", "quadrupole_coupling_size_MHz": 0.197, "highest_NQR_line_MHz": 0.151}, "H3": {"Vzz_1e21_V_per_m2": 2.76, "asymmetry": 0.04, "isotope": "2H", "quadrupole_coupling_size_MHz": 0.19, "highest_NQR_line_MHz": 0.145}, "H4": {"Vzz_1e21_V_per_m2": 2.87, "asymmetry": 0.06, "isotope": "2H", "quadrupole_coupling_size_MHz": 0.198, "highest_NQR_line_MHz": 0.152}, "H5": {"Vzz_1e21_V_per_m2": 2.94, "asymmetry": 0.07, "isotope": "2H", "quadrupole_coupling_size_MHz": 0.203, "highest_NQR_line_MHz": 0.156}, "H6": {"Vzz_1e21_V_per_m2": 2.79, "asymmetry": 0.03, "isotope": "2H", "quadrupole_coupling_size_MHz": 0.193, "highest_NQR_line_MHz": 0.146}, "H7": {"Vzz_1e21_V_per_m2": 2.76, "asymmetry": 0.05, "isotope": "2H", "quadrupole_coupling_size_MHz": 0.191, "highest_NQR_line_MHz": 0.146}, "H8": {"Vzz_1e21_V_per_m2": 2.76, "asymmetry": 0.03, "isotope": "2H", "quadrupole_coupling_size_MHz": 0.191, "highest_NQR_line_MHz": 0.144}, "H9": {"Vzz_1e21_V_per_m2": 2.87, "asymmetry": 0.07, "isotope": "2H", "quadrupole_coupling_size_MHz": 0.198, "highest_NQR_line_MHz": 0.152}, "H10": {"Vzz_1e21_V_per_m2": 2.78, "asymmetry": 0.03, "isotope": "2H", "quadrupole_coupling_size_MHz": 0.192, "highest_NQR_line_MHz": 0.146}, "H11": {"Vzz_1e21_V_per_m2": 2.77, "asymmetry": 0.04, "isotope": "2H", "quadrupole_coupling_size_MHz": 0.192, "highest_NQR_line_MHz": 0.146}, "H12": {"Vzz_1e21_V_per_m2": 2.77, "asymmetry": 0.03, "isotope": "2H", "quadrupole_coupling_size_MHz": 0.191, "highest_NQR_line_MHz": 0.145}, "H13": {"Vzz_1e21_V_per_m2": 2.85, "asymmetry": 0.07, "isotope": "2H", "quadrupole_coupling_size_MHz": 0.197, "highest_NQR_line_MHz": 0.151}, "O1": {"Vzz_1e21_V_per_m2": 14.2, "asymmetry": 0.28, "Vzz_axis": "at 35° to its shortest bond (to C)", "isotope": "17O", "quadrupole_coupling_size_MHz": 8.79, "highest_NQR_line_MHz": 2.6}, "O2": {"Vzz_1e21_V_per_m2": 11.9, "asymmetry": 0.22, "Vzz_axis": "towards a neighbouring S", "isotope": "17O", "quadrupole_coupling_size_MHz": 7.34, "highest_NQR_line_MHz": 2.18}, "O3": {"Vzz_1e21_V_per_m2": 11.8, "asymmetry": 0.2, "Vzz_axis": "towards a neighbouring S", "isotope": "17O", "quadrupole_coupling_size_MHz": 7.31, "highest_NQR_line_MHz": 2.18}, "S": {"Vzz_1e21_V_per_m2": 1.68, "asymmetry": 0.44, "isotope": "33S", "quadrupole_coupling_size_MHz": 2.81, "highest_NQR_line_MHz": 1.45}, "F": {"Vzz_1e21_V_per_m2": 27.4, "asymmetry": 0.15}}}, "ground_state": {"method": "r²SCAN+rVV10", "program": "dft", "energy_above_hull_meV_per_atom": 232, "magnetic_order": "none"}, "notes_on_the_results": {"notes": ["By Löwdin's projections, O1's p orbital along the axis of Vzz holds 1.27 electrons, and the two across it 1.67 each on average; O2's p orbital along the axis of Vzz holds 1.45 electrons, and the two across it 1.76 each on average; O3's p orbital along the axis of Vzz holds 1.45 electrons, and the two across it 1.76 each on average. These counts move charge from anions to cations, so they compare only between sites with like neighbours, and to about 0.03 electron. In our tests such counts followed large changes of a gradient, but not always those of about 10%.", "Where the asymmetry is near 1, Vzz's sign and axis say little.", "The remaining notes are on the crystal's structure and ground state.", "The crystal's relaxation moved far from the starting structure.", "Its volume ends 7% smaller and its cell's c ends 10% shorter than in the measured structure from which it began. The calculation leaves out thermal and zero-point expansion."]}, "run_times": {"this_property": ["r²SCAN+rVV10 single point with electric field gradients (68 atoms, 60 k-points): 44 s on 16 vCPUs (Intel Xeon).", "r²SCAN+rVV10 single point (68 atoms, 60 k-points): 88 s on 16 vCPUs (Intel Xeon).", "Together these used 35 vCPU-minutes."]}}